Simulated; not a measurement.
{"property": "adsorption energy", "adsorbate": "MeSO3H", "adsorbate_name": "methanesulfonic acid", "adsorbate_formula": "CH4O3S", "surface": "bare monoclinic WO₃(001)", "series": ["Adsorption of MeSO3H on bare oxides, changing the oxide"], "definition": "The energy of the slab with one adsorbate, less those of the relaxed clean slab and the free adsorbate, so that a negative one means binding. It has no zero-point, thermal or spin–orbit term.", "method": "Plane-wave PAW DFT, with a dipole correction and Gaussian smearing of 0.01 eV, extrapolated to none. r²SCAN+rVV10 relaxed the slabs at a cutoff of 570 eV with a shifted 2×2 mesh. rev-vdW-DF2, RPBE-D3, HSE06-D3 and ωB97M-V are self-consistent single points on those structures, at 510 eV (570 for ωB97M-V). D3 is the dftd3 library's, with zero damping for RPBE and Becke–Johnson damping for HSE06. The free adsorbate is in a box, at Γ, relaxed from a conformer that the learned potential OrbMol chose. The DFT code's cutoffs are the middle of a smooth edge, and its single points have its search for lower electronic states. The slab's runs have no spin, and that with the adsorbate was tested for a magnetic state.", "slab": "The slab was cut from the bulk crystal, with 4 layers of octahedra, of which the lowest 2 are held. Half of the outer W keep their upright O. Its back is bare and relaxed. Its cell has 96 O and 32 W, and one adsorbate on one side, which is 0.92 per nm².", "search": "The learned potential PET-MAD with D3 and another learned potential proposed poses from 240 starts and 48 further moves. DFT took a few steps in 10 trials, and went on to relax 4. The search was for the whole molecule, and didn't look for its reactions, whose products may lie much lower. Starts were put in contact, so a barrier may lie between the gas and a structure here.", "known_errors": "Against 25 measured energies of small molecules on bare MgO, TiO₂ and ZnO, r²SCAN+rVV10 passed our check. It missed them by 0.12 eV on average (20% of their mean), always binding too strongly, and changes between like cases by 0.08 eV (23%). The other methods' errors in the energies were 9% in rev-vdW-DF2, 17% in RPBE-D3, 24% in HSE06-D3 and 19% in ωB97M-V. None of those adsorbates had S, so this case counts as unchecked. In 76 adsorptions of molecules on silicon and, less often, its oxide and nitride, mostly weak ones, the mean differences from our values corrected to CCSD(T) were 8% (0.05 eV) for r²SCAN+rVV10, 10% for rev-vdW-DF2, 12% for ωB97M-V, 15% for RPBE-D3 and 17% for HSE06-D3. In 70 random cases, two searches that were at least as thorough as this one differed by over 0.05 eV in five (by up to 1.2 eV, or about 50%), and in a sixth only one of them found a minimum with the molecule whole. So a lower structure is missed in a few per cent or more. In 25 cases, 1.3 to 2 times the area moved the energy by 0.02 eV on average (1%), and 0.19 at most. In 27 cases on nine crystalline faces, a slab half as thick again moved it by 0.01 eV on average (1%) and 0.08 at most, but on rutile TiO₂(110) the thickness moved it by up to 0.3 eV (12%).", "notes": ["The crystal's relaxed lattice is up to 2.5% from the measured one (Acta Cryst. B 25, 1420), and the slab's W planes lie 3 to 4% further apart than in that relaxed crystal."], "adsorption_energy_eV": {"r²SCAN+rVV10": -1.47, "rev-vdW-DF2": -1.23, "RPBE-D3": -0.85, "HSE06-D3": -1.28, "ωB97M-V": -1.44}, "agreement": "The 5 functionals agree on the sign. They span 0.62 eV, or 42% of r²SCAN+rVV10's value.", "log10_of_the_desorption_rate_per_s": {"about": "Only an estimate, which takes the binding energy for the barrier. Its prefactor of 1e16 per second is assumed, and could be off by two or three powers of ten. Each 0.1 eV of error in the energy is about another, and r²SCAN+rVV10 mostly binds too strongly, so the true rate is probably higher, and may lie outside the range. A reaction may come first.", "150 °C": {"r²SCAN+rVV10": -2, "range_over_the_functionals": [-2, 6]}, "300 °C": {"r²SCAN+rVV10": 3, "range_over_the_functionals": [3, 9]}}, "in_r²SCAN+rVV10": {"geometry": {"about": "A bond here is a distance within 0.4 Å of the sum of two covalent radii, or 0.3 Å with H.", "binding": "1 of its O is bonded to 1 W of the surface. It donates 1 hydrogen bond.", "bonds_to_the_surface": {"adsorbate O (which had bonds to 1 S) to surface W (which had bonds to 5 O)": {"ang": [2.25], "bond_index_ICOBI": [0.26]}}, "hydrogen_bonds_ang": [{"adsorbate O–H···O": 1.55}], "height_of_its_lowest_O_over_the_outermost_O_ang": -0.15, "its_most_changed_bonds_free_and_adsorbed_ang": {"S–O": [[1.607, 1.549], [1.424, 1.469], [1.432, 1.42]], "O–H": [[0.967, 1.014]], "S–C": [[1.766, 1.756]]}, "largest_move_in_the_slab_but_for_H_ang": {"O": 0.19}, "shortest_distance_to_its_periodic_images_ang": 6.78}, "parts_of_the_energy_eV": {"straining_the_slab": 0.3, "straining_the_adsorbate": 0.21, "joining_the_two_in_those_shapes": -1.98}, "rVV10's_term_within_the_whole_eV": -0.38, "bader_charges_e": {"net_on_the_adsorbate's_atoms": 0.04, "at_its_closest_bonds_before_and_after": {"adsorbate O (which had bonds to 1 S)": [-1.37, -1.41], "surface W (which had bonds to 5 O)": [3.13, 3.18]}}, "dipole_of_the_free_adsorbate_debye": 3.8, "shift_of_the_vacuum_level_on_adsorption_eV": -0.98, "structure": {"about": "In Å, from the slab's nearest atom, with z along the outward normal.", "cell_ang": [[10.416, 0.0, 0.0], [-0.042, 10.416, 0.0], [0.0, 0.0, 37.0]], "adsorbate": ["C 3.27 -1.59 2.38", "S 2.25 -2.34 1.16", "O 2.62 -1.68 -0.10", "O 2.35 -3.76 1.23", "O 0.82 -1.89 1.53", "H 3.17 -0.51 2.30", "H 4.29 -1.90 2.17", "H 2.94 -1.95 3.35", "H 0.50 -1.12 0.96"], "nearest_atoms_of_the_slab": ["O 0.00 0.00 0.00", "W 2.60 -2.20 -2.28", "O 3.99 -0.97 -2.23", "O 1.36 -0.69 -2.26", "O 1.07 -3.24 -1.72", "O 3.69 -3.61 -1.77", "O 4.79 0.40 0.07", "W 0.01 0.42 -1.67", "O -0.41 -4.73 0.06", "O 5.14 -5.09 0.08", "W 5.07 0.52 -1.60", "O -1.30 -0.97 -2.21", "O 1.38 -5.92 -1.69", "W -0.12 -4.67 -1.60"]}}, "orbital_levels_from_the_vacuum_eV": {"about": "A thin slab's edges differ from a thick crystal's, and may be those of either face. An empty level within 1.2 eV of the vacuum is left out.", "r²SCAN+rVV10": {"clean_slab_over_the_whole_zone": {"highest_filled": -8.24, "lowest_empty": -6.9}, "free_adsorbate": {"highest_filled": -7.95}, "clean_slab_on_the_mesh": {"highest_filled": -8.37, "lowest_empty": -6.31}, "with_the_adsorbate_on_the_mesh": {"highest_filled": -7.4, "lowest_empty": -5.34, "shares_of_those_on_the_adsorbate": [0.0, 0.0]}}, "HSE06": {"clean_slab_over_the_whole_zone": {"highest_filled": -8.99, "lowest_empty": -6.78}, "free_adsorbate": {"highest_filled": -8.87}, "clean_slab_on_the_mesh": {"highest_filled": -9.12, "lowest_empty": -6.17}, "with_the_adsorbate_on_the_mesh": {"highest_filled": -8.14, "lowest_empty": -5.18, "shares_of_those_on_the_adsorbate": [0.0, 0.0]}}}, "runs_below": "They are those on the slab with its adsorbate, and any that ran out of memory. The references' had like inputs, and are left out with their warnings. The first steps were stopped after six on purpose, which the DFT code can call a failure.", "run_times": ["relaxations with a learned potential, and not DFT (137 atoms): 41 s on one shared H100.", "search for poses with the learned potential PET-MAD-S 1.6.0 and D3 (137 atoms): 1,927 s on 16 vCPUs (AMD EPYC).", "r²SCAN+rVV10 first steps from several poses in the DFT code, 3 runs (137 atoms): 573 to 1,099 s each on 8 vCPUs (AMD EPYC).", "r²SCAN+rVV10 relaxation, 4 runs (137 atoms): 463 to 1,197 s each on 8 vCPUs (AMD EPYC, Intel Xeon).", "r²SCAN+rVV10 single point, 2 runs (137 atoms): 744 to 836 s each on 16 vCPUs (Intel Xeon).", "rev-vdW-DF2 and RPBE single points (137 atoms): 401 s on 8 vCPUs (Intel Xeon).", "HSE06 single point (137 atoms): 1,749 s on 16 vCPUs (AMD EPYC).", "run in the DFT code that needed more memory: 1,817 s on 16 vCPUs (AMD EPYC).", "ωB97M-V single point (137 atoms): 5,361 s on 32 vCPUs (Intel Xeon)."]}